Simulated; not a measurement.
{"formula": "PbTe2", "space_group": "Pa-3", "property": "vacancy", "of": {"defect": "Pb vacancy", "charge": 0}, "method": {"name": "r²SCAN+rVV10 supercell, relaxed in a fixed cell", "program": "dft", "known_error": "In 25 pure metals the vacancy's energy was 0.3 eV from the measured one on average and up to 1.1 eV off, and five vacancies other than O's in compounds with a gap were 0.2 to 1.1 eV too low; no alloy or metallic compound was checked, and of magnetic compounds only two oxides, whose O vacancies were 0.3 and 0.9 eV too high."}, "notes": ["It is in a supercell of 60 atoms that repeats every 10.9 Å.", "In the compound the chemical potential of Pb is at most its element's, and wherever it is lower, the vacancy costs less by as much.", "This functional tends to spread holes that may really be localised, with a distortion and a deep level, and no starting structure was made to localise a single one.", "Only the neutral defect was calculated, though in a crystal with a gap a charged one may cost less.", "The values leave out spin–orbit coupling.", "The remaining notes are on the crystal's structure and ground state.", "Without spin–orbit coupling, the gap in r²SCAN+rVV10 of a compound of Pb, Bi or Po can be far wider than the real one, as it is in PbTe and Bi₂Te₃.", "With spin–orbit coupling a gap in r²SCAN+rVV10 is usually too narrow, so it needn't be nearer the real one than the gap without."], "caution": "Some of these results are doubtful; see the notes after them.", "structure": {"cell": {"a": 7.683}, "sites": [["Pb", "4a", 0, 0, 0], ["Te", "8c", 0.3964, 0.3964, 0.3964]], "relaxed_in": "r²SCAN+rVV10", "starting_structure": "a calculated one from the Alexandria database"}, "values": {"formation_energy_with_its_atom_put_in_its_element_eV": 0.48, "the_same_with_no_atom_moved_eV": 0.93, "element_as": "fcc Pb (space group Fm-3m)", "change_of_net_moment_muB": 0.0}, "ground_state": {"method": "r²SCAN+rVV10", "program": "dft", "energy_above_hull_meV_per_atom": 69, "magnetic_order": "none"}, "notes_on_the_results": {"notes": ["Relaxing moves the nearest atoms: 6 Te by 0.32 Å inwards on average.", "The crystal's gap in r²SCAN+rVV10 is 0.35 eV, and the vacancy leaves 2.0 holes in the valence band or near it. Electrons or holes crowd the band of so small a cell, and an estimate of that, 0.74 eV, has been taken off the energy. Even so, the vacancy's energy can lie 0.5 eV from a lone one's.", "A learned potential (PET-OMat) gave DFT its first guess, and found no other low minimum by pushing the atoms around this vacancy. From the undistorted crystal, DFT reached the same energy. Two further starting structures for DFT had a new bond between two of the vacancy's anions. Those gave no clearly lower form.", "The remaining notes are on the crystal's structure and ground state.", "Another structure of this formula, one built by analogy with a form of PbSe₂, in space group I4/mcm, lies 19 meV per atom below the crystal.", "Spin–orbit coupling takes the ground state's density of states at the Fermi level from 0.00 to 0.04 per eV per atom."]}, "run_times": {"this_property": ["The learned potential PET-OMat, relaxations of a supercell with a vacancy (59 atoms, 1 defect position): 57 s on 16 vCPUs (AMD EPYC).", "r²SCAN+rVV10 relaxation in a fixed cell, 5 runs (6 k-points): from 48 s (59 atoms, 5 steps) to 2.1 min (59 atoms, 12 steps) on 16 vCPUs (AMD EPYC), summing to 6.2 min.", "r²SCAN+rVV10 single point, 11 runs: from 19 s (12 atoms, 120 k-points) to 95 s (59 atoms, 6 k-points, spin-polarised) on 16 vCPUs (AMD EPYC), summing to 9.7 min.", "r²SCAN+rVV10 single point (12 atoms, 30 k-points): 15 s on 4 vCPUs (AMD EPYC).", "Together these used 4.5 vCPU-hours.", "Its runs, timed or not, include those on the perfect crystal, but not any shared ones behind its element's energy."]}}